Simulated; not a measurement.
{"formula": "Na2PtO3", "space_group": "C2/c", "property": "Seebeck coefficient against doping and temperature", "of": {"carriers": "holes"}, "method": {"name": "Boltzmann equation at a constant relaxation time, on HSE06's bands with spin–orbit coupling, as our own script fitted them to its levels and r²SCAN's", "program": "The DFT code and BoltzTraP2 26.3.1", "known_error": "In our only tests with gaps over 1 eV in r²SCAN, on three oxides and TiCoSb, whose gaps reach 2.2 eV, it fell short of all 14 measured coefficients, typically by a third. Our checks add no k-points between the lines that a note describes, so a value can occasionally be off by several times what they show, above all where many bands cross near an edge, as in a supercell."}, "notes": ["Each mass is that of one parabolic band with as many holes and the same conductivity or Seebeck coefficient.", "The values without an axis are for grains of all orientations side by side. In so low a symmetry the axes are the conductivity's principal ones, which are found anew at each doping and temperature.", "While one sign of carrier conducts, the coefficient depends on how the relaxation time changes with energy, and not on its length. The second set of values has scattering in proportion to the density of states, which in doped crystals missed measurements by more, nearly always falling short, and sometimes had the wrong sign.", "Doping only moves the Fermi level in the static crystal's bands, which is crude at 10²¹ per cm³. Phonon drag and polarons are left out, and whether the crystal can be so doped or so heated isn't calculated.", "The remaining notes are on the crystal's structure and ground state.", "A real form can lie above another if it is made at high pressure or temperature. DFT can also misrank two forms, as r²SCAN puts rutile above anatase, and hcp Co above bcc.", "In our tests on compounds of Rh, Ir, Pd, Pt or Au with oxygen or a halogen, the gap in r²SCAN was typically 30 to 50% narrower than HSE06's, which may itself be too wide."], "caution": "Some of these results are doubtful; see the notes after them.", "structure": {"cell": {"a": 5.432, "b": 9.411, "c": 10.655, "beta": 99.92}, "sites": [["Na", "4c", 0.25, 0.25, 0], ["Na", "4e", 0, 0.5848, 0.25], ["Na", "8f", 0.239, 0.4202, 0.4999], ["Pt", "4e", 0, 0.2506, 0.25], ["Pt", "4e", 0, 0.9176, 0.25], ["O", "8f", 0.1037, 0.0843, 0.1454], ["O", "8f", 0.1451, 0.2354, 0.6453], ["O", "8f", 0.1449, 0.4043, 0.1455]], "relaxed_in": "r²SCAN", "starting_structure": "a measured one from the Crystallography Open Database"}, "values": {"net_doping_per_cm3": [1e+18, 1e+19, 1e+20, 1e+21], "seebeck_coefficient_microvolt_per_K": {"300 K": [730, 532, 335, 154], "600 K": [799, 601, 403, 206], "900 K": [826, 628, 429, 230]}, "seebeck_coefficient_with_scattering_by_density_of_states_microvolt_per_K": {"300 K": [678, 480, 284, 108], "600 K": [762, 564, 366, 175], "900 K": [802, 603, 405, 208]}, "seebeck_coefficient_by_axis_microvolt_per_K": {"best conducting": {"300 K": [734, 535, 338, 155], "600 K": [800, 602, 403, 206], "900 K": [826, 628, 429, 230]}, "second": {"300 K": [729, 531, 335, 154], "600 K": [800, 602, 404, 207], "900 K": [827, 629, 430, 231]}, "third": {"300 K": [696, 498, 302, 126], "600 K": [774, 576, 378, 184], "900 K": [812, 614, 416, 219]}}, "conductivity_over_relaxation_time_1e18_per_ohm_m_s": {"300 K": [0.011, 0.11, 1.1, 9.9], "600 K": [0.0086, 0.086, 0.85, 8.1], "900 K": [0.0068, 0.068, 0.67, 6.4]}, "conductivity_over_relaxation_time_by_axis_1e18_per_ohm_m_s": {"best conducting": {"300 K": [0.016, 0.16, 1.5, 15], "600 K": [0.013, 0.13, 1.3, 12], "900 K": [0.01, 0.1, 0.99, 9.4]}, "second": {"300 K": [0.015, 0.15, 1.5, 14], "600 K": [0.012, 0.12, 1.2, 12], "900 K": [0.0097, 0.097, 0.97, 9.2]}, "third": {"300 K": [0.0014, 0.014, 0.13, 1.0], "600 K": [0.00085, 0.0085, 0.084, 0.74], "900 K": [0.00061, 0.0061, 0.061, 0.56]}}, "fermi_level_below_the_valence_band_top_eV": {"300 K": [-0.16, -0.1, -0.04, 0.04], "600 K": [-0.37, -0.25, -0.13, 0.0], "900 K": [-0.6, -0.43, -0.25, -0.06]}, "conductivity_mass_in_electron_masses": {"300 K": [2.6, 2.6, 2.6, 2.8], "600 K": [3.3, 3.3, 3.3, 3.5], "900 K": [4.2, 4.2, 4.2, 4.4]}, "seebeck_mass_in_electron_masses": {"300 K": [6.2, 6.2, 6.3, 6.3], "600 K": [5.3, 5.3, 5.3, 5.1], "900 K": [4.4, 4.4, 4.4, 4.1]}, "highest_power_factor_over_relaxation_time_1e10_W_per_m_K2_s": {"300 K": 23, "600 K": 34, "900 K": 34}, "doping_at_that_power_factor_per_cm3": {"300 K": 1e+21, "600 K": 1e+21, "900 K": 1e+21}, "seebeck_coefficient_at_that_power_factor_microvolt_per_K": {"300 K": 154, "600 K": 206, "900 K": 230}, "gap_of_these_bands_eV": 3.22}, "ground_state": {"method": "r²SCAN", "program": "dft", "energy_above_hull_meV_per_atom": 6, "magnetic_order": "none"}, "notes_on_the_results": {"notes": ["The bands are r²SCAN's, corrected by a fit to HSE06's own levels at 38 k-points. Near the edges the fit misses a point that is left out of it by about 4 meV, on average.", "The bands have a gap of 3.22 eV, against a gap of 1.89 eV in r²SCAN with spin–orbit coupling.", "Within 0.3 eV of their top, the valence bands have maxima at the zone-boundary point k = (0.5, 0.5, 0) (2 valleys), at the zone-boundary point k = (0, 1, 0) (one valley, 0.01 eV lower), at the zone-boundary point k = (0, 1, 0.5) (one valley, 0.04 eV lower), at the zone-boundary point k = (0.5, 0.5, −0.5) (2 valleys, 0.06 eV lower) and further off at other points. Here k is in the reciprocal axes of the conventional cell. Valleys with a barrier of under 15 meV between them count as one. Where two bands cross, the interpolation can make the crossing look like a valley.", "The sums count the calculated bands' states within 1.2 eV of the band edges, with BoltzTraP2's limit on the Fermi function's argument (fd._FD_XMAX) set to 60. For the second set, our script finds the mean squared velocity at each energy in bins of 0.005 meV, on up to eight randomly shifted k-meshes.", "BoltzTraP2 interpolated the bands from 515 k-points that symmetry leaves distinct, and misses further points near the edges by about 1 meV. The crystal's lattice planes lie up to 10.5 Å apart, so each k-point near a band edge was put on a line of 12 across the zone, at right angles to those planes. As a check, the sums were repeated with lines of half as many, and with a Fourier series that is smoother from one line to the next, each time with other random shifts. That changes the given tables of Seebeck coefficients and conductivities by 2% or less, with a coefficient's size taken as at least 86 μV/K and at most 500.", "The highest power factor is sought among the dopings of 10¹⁷ to 10²¹ per cm³ that give the coefficient the carriers' own sign, and leave the Fermi level within 0.5 eV of the gap. At 300, 600 and 900 K it is still rising at one of those limits.", "The remaining notes are on the crystal's structure and ground state.", "The crystal lies 6 meV per atom above another structure of this formula, a measured one (COD 1539411) in space group Fddd."]}, "run_times": {"this_property": ["r²SCAN+SOC single point with band energies, 6 runs (24 atoms, 40 k-points): from 24 s (bands at 47 k-points) to 68 s (bands at 66 k-points) on 16 vCPUs (Intel Xeon), summing to 4.2 min.", "Gaussian-process model of a hybrid's correction to the bands, 3 runs: 1 to 3 s each on 4 vCPUs, summing to 6 s.", "HSE06+SOC single point with band energies, 5 runs (24 atoms, 18 k-points, bands at 6 k-points, light settings): 96 s to 2.5 min each on 32 vCPUs (Intel Xeon), summing to 9.8 min.", "r²SCAN+SOC single point with band energies, 4 runs (24 atoms, 40 k-points): from 74 s to 2.3 min (both of those: bands at 71 k-points) on 16 vCPUs (Intel Xeon), summing to 6.3 min.", "BoltzTraP2, band interpolation and Boltzmann transport, 3 runs (24 atoms, 17 bands): from 37 s (515 irreducible k-points) to 43 s (260 irreducible k-points) on 4 vCPUs (Intel Xeon), summing to 2.0 min.", "BoltzTraP2, band interpolation and search for valleys (24 atoms, 17 bands, 236 irreducible k-points): 4 s on 4 vCPUs (Intel Xeon).", "Together these used 8.2 vCPU-hours."]}}